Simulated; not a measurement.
{"formula": "C8H10N2O7S", "space_group": "P-1", "property": "refractive index and optical absorption", "method": {"name": "r²SCAN+rVV10 by independent particles, moved to HSE06's gap, without excitons, local fields, phonons or spin–orbit coupling", "program": "dft", "known_error": "In our tests on three crystals of molecules or rare-gas atoms the refractive index was 6 to 9% too high, partly because their relaxed cells are denser than the measured ones."}, "notes": ["Local fields, which are strong in a molecule or a molecular ion, would lower the index most along its bonds, and can halve the birefringence, though they hardly changed a carbonate's.", "The onsets rest on HSE06's gap, which is too narrow in such crystals, and leave out excitons, which lower a real edge and so take back much of that error, or reverse it. In our two tests, that gap lay 0.3 and 0.4 eV above the measured edge of absorption.", "Coordinates of k are in the reciprocal axes of the conventional cell.", "The remaining notes are on the crystal's structure and ground state.", "In a crystal of molecules, the gap in r²SCAN+rVV10 was typically 35 to 45% narrower than by G₀W₀ in our tests."], "structure": {"cell": {"a": 7.123, "b": 8.845, "c": 9.883, "alpha": 82.9, "beta": 71.35, "gamma": 65.45}, "sites": [["C", "2i", 0.0225, 0.2643, 0.0001], ["C", "2i", 0.2006, 0.6933, 0.5977], ["C", "2i", 0.2143, 0.5349, 0.578], ["C", "2i", 0.2303, 0.7942, 0.482], ["C", "2i", 0.2658, 0.4757, 0.4392], ["C", "2i", 0.2774, 0.7366, 0.3444], ["C", "2i", 0.288, 0.3064, 0.4206], ["C", "2i", 0.2974, 0.5787, 0.3225], ["H", "2i", 0.0322, 0.4097, 0.137], ["H", "2i", 0.0522, 0.1015, 0.8567], ["H", "2i", 0.1662, 0.7362, 0.7041], ["H", "2i", 0.1973, 0.3344, 0.6573], ["H", "2i", 0.2189, 0.9173, 0.4982], ["H", "2i", 0.292, 0.1157, 0.8542], ["H", "2i", 0.2573, 0.7262, 0.9934], ["H", "2i", 0.2846, 0.2884, 0.0208], ["H", "2i", 0.3396, 0.5328, 0.2157], ["H", "2i", 0.3548, 0.1469, 0.2786], ["O", "2i", 0.0739, 0.9913, 0.2105], ["O", "2i", 0.1766, 0.4425, 0.6937], ["O", "2i", 0.1881, 0.6807, 0.9447], ["O", "2i", 0.2592, 0.2139, 0.522], ["O", "2i", 0.3414, 0.2622, 0.2862], ["O", "2i", 0.4, 0.7732, 0.069], ["O", "2i", 0.4253, 0.957, 0.2201], ["N", "2i", 0.1279, 0.1566, 0.8934], ["N", "2i", 0.1216, 0.3253, 0.0563], ["S", "2i", 0.294, 0.8743, 0.2013]], "relaxed_in": "r²SCAN+rVV10", "starting_structure": "a measured one from the Crystallography Open Database"}, "values": {"refractive_index_at_long_wavelengths": 1.7, "electronic_permittivity": 2.9, "refractive_index_at_589_nm": 1.74, "refractive_index_at_589_nm_by_polarisation": {"at 25° from a": 1.55, "nearly perpendicular to the ab plane": 1.81, "at 5° from b": 1.85}, "birefringence_at_long_wavelengths": 0.26, "birefringence_at_589_nm": 0.3, "abbe_number": 24, "onset_of_direct_absorption_at_1_per_μm_eV": 4.17, "onset_above_band_gap_eV": 0.0, "onset_of_direct_absorption_at_10_per_μm_eV": 4.22, "direct_absorption_at_589_nm_per_μm": 0, "efficiency_of_an_ideal_solar_cell_0.5_μm_thick_by_direct_absorption_percent": 0.0}, "ground_state": {"method": "r²SCAN+rVV10", "program": "dft", "energy_above_hull_meV_per_atom": 144, "magnetic_order": "none"}, "notes_on_the_results": {"notes": ["Every transition is moved up by 0.82 eV, which makes the least direct gap 4.17 eV, as in HSE06. That is also its band gap.", "The transition across r²SCAN+rVV10's least direct gap, at the zone-boundary point k = (0, 0.5, −0.5), is forbidden or nearly so: its Kane energy 2|p|²/m is under 0.01 eV. The first transition at that point whose mean Kane energy is 1 eV or more lies 0.98 eV higher. But absorption is strong just above that gap, so the transition across the least direct gap doesn't describe the edge.", "Some polarisation reaches 1 per μm at 4.17 eV, and at 5.33 eV all of them do, a spread of 1.16 eV. The first polarisation lies at 36° from c and the last at 19° from a, 61° apart. In between, the strongest absorption falls back to 0.91 per μm, at 4.95 eV.", "Up to 11 eV, the mean ε₂, smoothed by 0.1 eV, has 7 peaks, of which the lowest in energy and the most prominent are 1.2 at 4.3 eV, 3.3 at 5.7 eV, 1.6 at 7.3 eV and 1.6 at 8.9 eV.", "The remaining notes are on the crystal's structure and ground state.", "Its volume ends 5% smaller than in the measured structure from which it began. The calculation leaves out thermal and zero-point expansion."]}, "run_times": {"this_property": ["HSE06 single point with band energies (56 atoms, 12 k-points, bands at 6 k-points): 37 s on 16 vCPUs (Intel Xeon).", "r²SCAN+rVV10 single point with independent-particle optics (56 atoms, 40 k-points, 232 bands, k·p interpolation between the k-points): 98 s on 16 vCPUs (Intel Xeon).", "r²SCAN+rVV10 single point with independent-particle optics (56 atoms, 40 k-points, 1 k-point for the optics, 78 empty bands): 47 s on 16 vCPUs (Intel Xeon).", "Together these used 49 vCPU-minutes."]}}